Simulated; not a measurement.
{"series": "A molecule breaks one of a surface atom's bonds (the proton's relay: none; the surface: Si(100)-(2×1), with one NH₂ and one H on each dimer, and every NH₂ on the same side of the row; the site: 1; the bond: to NH₂; the atom's end groups: (NH₂); the atom's bonds to the solid: 3)", "what_changes": "the etchant", "about": "These values are gathered from the members' own records, and the series may have further members that aren't given here. A pair of members is compared in the methods that have both. The methods disagree on it if two put it in opposite orders, each by more than any stated margin, and it's otherwise too close to tell if one is within that margin. Signs are counted likewise. A percentage is null where the mean size is within the margin. Agreement between methods doesn't show that they're right.", "quantities": [{"quantity": "the barrier from the lowest earlier minimum on the surface to the saddle, in eV", "methods_and_checks": ["Plane-wave PAW DFT on slabs in VASP 6.6.1, with no zero-point terms. A learned potential proposed the structures, r²SCAN+rVV10 converged them, and any other method is a single point on those. Where 17 saddles from the same search were set against experiments, mostly for small molecules on silicon and metals, r²SCAN+rVV10's energy from the gas was off by 0.38 eV on average (70% of their mean size), and too low in 16. Against seven measured activation energies of eliminations from silanes, halodisilanes and germanes in the gas, r²SCAN+rVV10 with zero-point terms was off by 0.18 eV on average (8%), and missed our mark on the changes between like reactions (0.28 eV off, or about 100% of their mean size). On those molecules ωB97M-V (7%) and CCSD(T) (5%) met our marks. The highest step of one atom's removal didn't predict the measured activation energies of eight whole etches of Si and SiO₂, and missed our mark. Three of those, all by halogens or their atoms, had a stage for which no path to a stable product was found, and the other five were off by 0.8 eV on average (about 80%). These checks, and any counts of repeated searches, are from calculations in our DFT code, another code. The quickest 26 of 28 steps that were searched afresh in both codes had the same sort of outcome, though in one a search found only a part of the path. Their r²SCAN+rVV10 barriers and other energies differed by a mean 0.018 eV (under 2%), and by at most 0.05 eV but for two reaction energies (0.13 and 0.28 eV), whose searches probably found different products. The other 2 weren't compared. RPBE has no dispersion term, so can put a state that dispersion binds, as it does a large adsorbed molecule, far too high. The methods' agreement is therefore also counted without it. A value “on a cluster” is a hybrid's on the slab, corrected to the named method on a cluster that is cut from it, and so isn't independent of that hybrid's."], "members": [{"member": "HBr", "note": "Its own record lists a doubt. Its path starts with one bond already parted, for which no saddle was located. In its adsorbed state a proton is shared or has passed to a base.", "r²SCAN+rVV10": 0.53, "CCSD(T) on a cluster": 0.45, "HSE06-D3(BJ)": 0.5, "rev-vdW-DF2": 0.48, "RPBE": 0.53, "ωB97M-V on a cluster": 0.45}, {"member": "HCl", "note": "Only a later part of the step has a saddle. In its adsorbed complex a proton is shared or has passed to a base."}, {"member": "HF", "r²SCAN+rVV10": 0.4, "CCSD(T) on a cluster": 0.51, "HSE06-D3(BJ)": 0.48, "rev-vdW-DF2": 0.33, "RPBE": 0.54, "ωB97M-V on a cluster": 0.39}, {"member": "H₂O", "r²SCAN+rVV10": 0.85, "HSE06-D3(BJ)": 0.95, "rev-vdW-DF2": 0.72, "RPBE": 1.01, "ωB97M-V on a cluster": 0.86}], "agreement": {"margin": 0.03, "all methods but CCSD(T) on a cluster and RPBE and ωB97M-V on a cluster": {"on_each_member's_sign": {"agree": 3, "disagree": 0}, "on_each_pair's_order": {"agree": 2, "disagree": 0, "too_close_to_tell": 1}}, "all methods": {"on_each_member's_sign": {"agree": 3, "disagree": 0}, "on_each_pair's_order": {"agree": 2, "disagree": 1}}, "HSE06-D3(BJ) against r²SCAN+rVV10": {"on_each_member's_sign": {"agree": 3, "disagree": 0}, "on_each_pair's_order": {"agree": 2, "disagree": 0, "too_close_to_tell": 1}, "mean_difference": 0.05, "mean_absolute_difference_as_percent_of_the_mean_size": 11.8, "mean_absolute_difference_in_changes_between_members_as_percent_of_their_mean_size": 28.9}, "rev-vdW-DF2 against r²SCAN+rVV10": {"on_each_member's_sign": {"agree": 3, "disagree": 0}, "on_each_pair's_order": {"agree": 3, "disagree": 0}, "mean_difference": -0.0833, "mean_absolute_difference_as_percent_of_the_mean_size": 14.0, "mean_absolute_difference_in_changes_between_members_as_percent_of_their_mean_size": 17.8}, "RPBE against r²SCAN+rVV10": {"on_each_member's_sign": {"agree": 3, "disagree": 0}, "on_each_pair's_order": {"agree": 2, "disagree": 0, "too_close_to_tell": 1}, "mean_difference": 0.1, "mean_absolute_difference_as_percent_of_the_mean_size": 16.9, "mean_absolute_difference_in_changes_between_members_as_percent_of_their_mean_size": 35.6}, "ωB97M-V on a cluster against r²SCAN+rVV10": {"on_each_member's_sign": {"agree": 3, "disagree": 0}, "on_each_pair's_order": {"agree": 3, "disagree": 0}, "mean_difference": -0.0267, "mean_absolute_difference_as_percent_of_the_mean_size": 5.6, "mean_absolute_difference_in_changes_between_members_as_percent_of_their_mean_size": 20.0}, "CCSD(T) on a cluster against r²SCAN+rVV10": {"on_each_member's_sign": {"agree": 2, "disagree": 0}, "on_each_pair's_order": {"agree": 0, "disagree": 1}, "mean_difference": 0.015, "mean_absolute_difference_as_percent_of_the_mean_size": 20.4, "mean_absolute_difference_in_changes_between_members_as_percent_of_their_mean_size": 146.2}}}, {"quantity": "the largest rise on the whole way from the reactants to the products, any desorption included, in eV", "methods_and_checks": ["Plane-wave PAW DFT on slabs in VASP 6.6.1, with no zero-point terms. A learned potential proposed the structures, r²SCAN+rVV10 converged them, and any other method is a single point on those. Where 17 saddles from the same search were set against experiments, mostly for small molecules on silicon and metals, r²SCAN+rVV10's energy from the gas was off by 0.38 eV on average (70% of their mean size), and too low in 16. Against seven measured activation energies of eliminations from silanes, halodisilanes and germanes in the gas, r²SCAN+rVV10 with zero-point terms was off by 0.18 eV on average (8%), and missed our mark on the changes between like reactions (0.28 eV off, or about 100% of their mean size). On those molecules ωB97M-V (7%) and CCSD(T) (5%) met our marks. The highest step of one atom's removal didn't predict the measured activation energies of eight whole etches of Si and SiO₂, and missed our mark. Three of those, all by halogens or their atoms, had a stage for which no path to a stable product was found, and the other five were off by 0.8 eV on average (about 80%). These checks, and any counts of repeated searches, are from calculations in our DFT code, another code. The quickest 26 of 28 steps that were searched afresh in both codes had the same sort of outcome, though in one a search found only a part of the path. Their r²SCAN+rVV10 barriers and other energies differed by a mean 0.018 eV (under 2%), and by at most 0.05 eV but for two reaction energies (0.13 and 0.28 eV), whose searches probably found different products. The other 2 weren't compared. RPBE has no dispersion term, so can put a state that dispersion binds, as it does a large adsorbed molecule, far too high. The methods' agreement is therefore also counted without it. A value “on a cluster” is a hybrid's on the slab, corrected to the named method on a cluster that is cut from it, and so isn't independent of that hybrid's."], "members": [{"member": "HBr", "note": "Its own record lists a doubt. Its path starts with one bond already parted, for which no saddle was located. In its adsorbed state a proton is shared or has passed to a base.", "r²SCAN+rVV10": 0.53, "CCSD(T) on a cluster": 0.45, "HSE06-D3(BJ)": 0.5, "rev-vdW-DF2": 0.48, "RPBE": 0.53, "ωB97M-V on a cluster": 0.45}, {"member": "HCl", "note": "Only a later part of the step has a saddle. In its adsorbed complex a proton is shared or has passed to a base."}, {"member": "HF", "r²SCAN+rVV10": 0.4, "CCSD(T) on a cluster": 0.51, "HSE06-D3(BJ)": 0.48, "rev-vdW-DF2": 0.33, "RPBE": 0.54, "ωB97M-V on a cluster": 0.39}, {"member": "H₂O", "r²SCAN+rVV10": 0.85, "HSE06-D3(BJ)": 0.95, "rev-vdW-DF2": 0.72, "RPBE": 1.01, "ωB97M-V on a cluster": 0.86}], "agreement": {"margin": 0.03, "all methods but CCSD(T) on a cluster and RPBE and ωB97M-V on a cluster": {"on_each_member's_sign": {"agree": 3, "disagree": 0}, "on_each_pair's_order": {"agree": 2, "disagree": 0, "too_close_to_tell": 1}}, "all methods": {"on_each_member's_sign": {"agree": 3, "disagree": 0}, "on_each_pair's_order": {"agree": 2, "disagree": 1}}, "HSE06-D3(BJ) against r²SCAN+rVV10": {"on_each_member's_sign": {"agree": 3, "disagree": 0}, "on_each_pair's_order": {"agree": 2, "disagree": 0, "too_close_to_tell": 1}, "mean_difference": 0.05, "mean_absolute_difference_as_percent_of_the_mean_size": 11.8, "mean_absolute_difference_in_changes_between_members_as_percent_of_their_mean_size": 28.9}, "rev-vdW-DF2 against r²SCAN+rVV10": {"on_each_member's_sign": {"agree": 3, "disagree": 0}, "on_each_pair's_order": {"agree": 3, "disagree": 0}, "mean_difference": -0.0833, "mean_absolute_difference_as_percent_of_the_mean_size": 14.0, "mean_absolute_difference_in_changes_between_members_as_percent_of_their_mean_size": 17.8}, "RPBE against r²SCAN+rVV10": {"on_each_member's_sign": {"agree": 3, "disagree": 0}, "on_each_pair's_order": {"agree": 2, "disagree": 0, "too_close_to_tell": 1}, "mean_difference": 0.1, "mean_absolute_difference_as_percent_of_the_mean_size": 16.9, "mean_absolute_difference_in_changes_between_members_as_percent_of_their_mean_size": 35.6}, "ωB97M-V on a cluster against r²SCAN+rVV10": {"on_each_member's_sign": {"agree": 3, "disagree": 0}, "on_each_pair's_order": {"agree": 3, "disagree": 0}, "mean_difference": -0.0267, "mean_absolute_difference_as_percent_of_the_mean_size": 5.6, "mean_absolute_difference_in_changes_between_members_as_percent_of_their_mean_size": 20.0}, "CCSD(T) on a cluster against r²SCAN+rVV10": {"on_each_member's_sign": {"agree": 2, "disagree": 0}, "on_each_pair's_order": {"agree": 0, "disagree": 1}, "mean_difference": 0.015, "mean_absolute_difference_as_percent_of_the_mean_size": 20.4, "mean_absolute_difference_in_changes_between_members_as_percent_of_their_mean_size": 146.2}}}, {"quantity": "the saddle's energy from the gas, in eV", "methods_and_checks": ["Plane-wave PAW DFT on slabs in VASP 6.6.1, with no zero-point terms. A learned potential proposed the structures, r²SCAN+rVV10 converged them, and any other method is a single point on those. Where 17 saddles from the same search were set against experiments, mostly for small molecules on silicon and metals, r²SCAN+rVV10's energy from the gas was off by 0.38 eV on average (70% of their mean size), and too low in 16. Against seven measured activation energies of eliminations from silanes, halodisilanes and germanes in the gas, r²SCAN+rVV10 with zero-point terms was off by 0.18 eV on average (8%), and missed our mark on the changes between like reactions (0.28 eV off, or about 100% of their mean size). On those molecules ωB97M-V (7%) and CCSD(T) (5%) met our marks. The highest step of one atom's removal didn't predict the measured activation energies of eight whole etches of Si and SiO₂, and missed our mark. Three of those, all by halogens or their atoms, had a stage for which no path to a stable product was found, and the other five were off by 0.8 eV on average (about 80%). These checks, and any counts of repeated searches, are from calculations in our DFT code, another code. The quickest 26 of 28 steps that were searched afresh in both codes had the same sort of outcome, though in one a search found only a part of the path. Their r²SCAN+rVV10 barriers and other energies differed by a mean 0.018 eV (under 2%), and by at most 0.05 eV but for two reaction energies (0.13 and 0.28 eV), whose searches probably found different products. The other 2 weren't compared. RPBE has no dispersion term, so can put a state that dispersion binds, as it does a large adsorbed molecule, far too high. The methods' agreement is therefore also counted without it. A value “on a cluster” is a hybrid's on the slab, corrected to the named method on a cluster that is cut from it, and so isn't independent of that hybrid's."], "members": [{"member": "HBr", "note": "Its own record lists a doubt. Its path starts with one bond already parted, for which no saddle was located. In its adsorbed state a proton is shared or has passed to a base.", "r²SCAN+rVV10": -0.54, "CCSD(T) on a cluster": -0.5, "HSE06-D3(BJ)": -0.63, "rev-vdW-DF2": -0.57, "RPBE": 0.04, "ωB97M-V on a cluster": -0.57}, {"member": "HCl", "note": "Only a later part of the step has a saddle. In its adsorbed complex a proton is shared or has passed to a base."}, {"member": "HF", "r²SCAN+rVV10": -0.41, "CCSD(T) on a cluster": -0.14, "HSE06-D3(BJ)": -0.26, "rev-vdW-DF2": -0.44, "RPBE": 0.05, "ωB97M-V on a cluster": -0.3}, {"member": "H₂O", "r²SCAN+rVV10": 0.3, "HSE06-D3(BJ)": 0.43, "rev-vdW-DF2": 0.2, "RPBE": 0.82, "ωB97M-V on a cluster": 0.36}], "agreement": {"margin": 0.03, "all methods but CCSD(T) on a cluster and RPBE and ωB97M-V on a cluster": {"on_each_member's_sign": {"agree": 3, "disagree": 0}, "on_each_pair's_order": {"agree": 3, "disagree": 0}}, "all methods": {"on_each_member's_sign": {"agree": 1, "disagree": 2}, "on_each_pair's_order": {"agree": 2, "disagree": 0, "too_close_to_tell": 1}}, "HSE06-D3(BJ) against r²SCAN+rVV10": {"on_each_member's_sign": {"agree": 3, "disagree": 0}, "on_each_pair's_order": {"agree": 3, "disagree": 0}, "mean_difference": 0.0633, "mean_absolute_difference_as_percent_of_the_mean_size": 29.6, "mean_absolute_difference_in_changes_between_members_as_percent_of_their_mean_size": 28.6}, "rev-vdW-DF2 against r²SCAN+rVV10": {"on_each_member's_sign": {"agree": 3, "disagree": 0}, "on_each_pair's_order": {"agree": 3, "disagree": 0}, "mean_difference": -0.0533, "mean_absolute_difference_as_percent_of_the_mean_size": 12.8, "mean_absolute_difference_in_changes_between_members_as_percent_of_their_mean_size": 8.3}, "RPBE against r²SCAN+rVV10": {"on_each_member's_sign": {"agree": 1, "disagree": 2}, "on_each_pair's_order": {"agree": 2, "disagree": 0, "too_close_to_tell": 1}, "mean_difference": 0.52, "mean_absolute_difference_as_percent_of_the_mean_size": 124.8, "mean_absolute_difference_in_changes_between_members_as_percent_of_their_mean_size": 14.3}, "ωB97M-V on a cluster against r²SCAN+rVV10": {"on_each_member's_sign": {"agree": 3, "disagree": 0}, "on_each_pair's_order": {"agree": 3, "disagree": 0}, "mean_difference": 0.0467, "mean_absolute_difference_as_percent_of_the_mean_size": 16.0, "mean_absolute_difference_in_changes_between_members_as_percent_of_their_mean_size": 16.7}, "CCSD(T) on a cluster against r²SCAN+rVV10": {"on_each_member's_sign": {"agree": 2, "disagree": 0}, "on_each_pair's_order": {"agree": 1, "disagree": 0}, "mean_difference": 0.155, "mean_absolute_difference_as_percent_of_the_mean_size": 32.6, "mean_absolute_difference_in_changes_between_members_as_percent_of_their_mean_size": 176.9}}}, {"quantity": "the adsorption energy, in eV", "methods_and_checks": ["Plane-wave PAW DFT on slabs in VASP 6.6.1, with no zero-point terms. A learned potential proposed the structures, r²SCAN+rVV10 converged them, and any other method is a single point on those. Where 17 saddles from the same search were set against experiments, mostly for small molecules on silicon and metals, r²SCAN+rVV10's energy from the gas was off by 0.38 eV on average (70% of their mean size), and too low in 16. Against seven measured activation energies of eliminations from silanes, halodisilanes and germanes in the gas, r²SCAN+rVV10 with zero-point terms was off by 0.18 eV on average (8%), and missed our mark on the changes between like reactions (0.28 eV off, or about 100% of their mean size). On those molecules ωB97M-V (7%) and CCSD(T) (5%) met our marks. The highest step of one atom's removal didn't predict the measured activation energies of eight whole etches of Si and SiO₂, and missed our mark. Three of those, all by halogens or their atoms, had a stage for which no path to a stable product was found, and the other five were off by 0.8 eV on average (about 80%). These checks, and any counts of repeated searches, are from calculations in our DFT code, another code. The quickest 26 of 28 steps that were searched afresh in both codes had the same sort of outcome, though in one a search found only a part of the path. Their r²SCAN+rVV10 barriers and other energies differed by a mean 0.018 eV (under 2%), and by at most 0.05 eV but for two reaction energies (0.13 and 0.28 eV), whose searches probably found different products. The other 2 weren't compared. RPBE has no dispersion term, so can put a state that dispersion binds, as it does a large adsorbed molecule, far too high. The methods' agreement is therefore also counted without it. A value “on a cluster” is a hybrid's on the slab, corrected to the named method on a cluster that is cut from it, and so isn't independent of that hybrid's."], "members": [{"member": "HBr", "note": "Its own record lists a doubt. Its path starts with one bond already parted, for which no saddle was located. In its adsorbed state a proton is shared or has passed to a base.", "r²SCAN+rVV10": -1.07, "CCSD(T) on a cluster": -0.95, "HSE06-D3(BJ)": -1.13, "rev-vdW-DF2": -1.06, "RPBE": -0.5, "ωB97M-V on a cluster": -1.02}, {"member": "HCl", "note": "Its own record lists a doubt. Its path starts with one bond already parted, for which no saddle was located. In its adsorbed complex a proton is shared or has passed to a base.", "r²SCAN+rVV10": -0.9, "CCSD(T) on a cluster": -0.72, "HSE06-D3(BJ)": -0.9, "rev-vdW-DF2": -0.89, "RPBE": -0.34, "ωB97M-V on a cluster": -0.81}, {"member": "HF", "r²SCAN+rVV10": -0.8, "CCSD(T) on a cluster": -0.65, "HSE06-D3(BJ)": -0.74, "rev-vdW-DF2": -0.77, "RPBE": -0.48, "ωB97M-V on a cluster": -0.69}, {"member": "H₂O", "r²SCAN+rVV10": -0.55, "HSE06-D3(BJ)": -0.52, "rev-vdW-DF2": -0.52, "RPBE": -0.19, "ωB97M-V on a cluster": -0.5}], "agreement": {"margin": 0.03, "all methods but CCSD(T) on a cluster and RPBE and ωB97M-V on a cluster": {"on_each_member's_sign": {"agree": 4, "disagree": 0}, "on_each_pair's_order": {"agree": 6, "disagree": 0}}, "all methods": {"on_each_member's_sign": {"agree": 4, "disagree": 0}, "on_each_pair's_order": {"agree": 4, "disagree": 1, "too_close_to_tell": 1}}, "HSE06-D3(BJ) against r²SCAN+rVV10": {"on_each_member's_sign": {"agree": 4, "disagree": 0}, "on_each_pair's_order": {"agree": 6, "disagree": 0}, "mean_difference": 0.0075, "mean_absolute_difference_as_percent_of_the_mean_size": 4.5, "mean_absolute_difference_in_changes_between_members_as_percent_of_their_mean_size": 23.5}, "rev-vdW-DF2 against r²SCAN+rVV10": {"on_each_member's_sign": {"agree": 4, "disagree": 0}, "on_each_pair's_order": {"agree": 6, "disagree": 0}, "mean_difference": 0.02, "mean_absolute_difference_as_percent_of_the_mean_size": 2.4, "mean_absolute_difference_in_changes_between_members_as_percent_of_their_mean_size": 4.8}, "RPBE against r²SCAN+rVV10": {"on_each_member's_sign": {"agree": 4, "disagree": 0}, "on_each_pair's_order": {"agree": 4, "disagree": 1, "too_close_to_tell": 1}, "mean_difference": 0.453, "mean_absolute_difference_as_percent_of_the_mean_size": 54.5, "mean_absolute_difference_in_changes_between_members_as_percent_of_their_mean_size": 57.2}, "ωB97M-V on a cluster against r²SCAN+rVV10": {"on_each_member's_sign": {"agree": 4, "disagree": 0}, "on_each_pair's_order": {"agree": 6, "disagree": 0}, "mean_difference": 0.075, "mean_absolute_difference_as_percent_of_the_mean_size": 9.0, "mean_absolute_difference_in_changes_between_members_as_percent_of_their_mean_size": 13.3}, "CCSD(T) on a cluster against r²SCAN+rVV10": {"on_each_member's_sign": {"agree": 3, "disagree": 0}, "on_each_pair's_order": {"agree": 3, "disagree": 0}, "mean_difference": 0.15, "mean_absolute_difference_as_percent_of_the_mean_size": 16.2, "mean_absolute_difference_in_changes_between_members_as_percent_of_their_mean_size": 22.2}}}, {"quantity": "the reaction energy, in eV", "methods_and_checks": ["Plane-wave PAW DFT on slabs in VASP 6.6.1, with no zero-point terms. A learned potential proposed the structures, r²SCAN+rVV10 converged them, and any other method is a single point on those. Where 17 saddles from the same search were set against experiments, mostly for small molecules on silicon and metals, r²SCAN+rVV10's energy from the gas was off by 0.38 eV on average (70% of their mean size), and too low in 16. Against seven measured activation energies of eliminations from silanes, halodisilanes and germanes in the gas, r²SCAN+rVV10 with zero-point terms was off by 0.18 eV on average (8%), and missed our mark on the changes between like reactions (0.28 eV off, or about 100% of their mean size). On those molecules ωB97M-V (7%) and CCSD(T) (5%) met our marks. The highest step of one atom's removal didn't predict the measured activation energies of eight whole etches of Si and SiO₂, and missed our mark. Three of those, all by halogens or their atoms, had a stage for which no path to a stable product was found, and the other five were off by 0.8 eV on average (about 80%). These checks, and any counts of repeated searches, are from calculations in our DFT code, another code. The quickest 26 of 28 steps that were searched afresh in both codes had the same sort of outcome, though in one a search found only a part of the path. Their r²SCAN+rVV10 barriers and other energies differed by a mean 0.018 eV (under 2%), and by at most 0.05 eV but for two reaction energies (0.13 and 0.28 eV), whose searches probably found different products. The other 2 weren't compared. RPBE has no dispersion term, so can put a state that dispersion binds, as it does a large adsorbed molecule, far too high. The methods' agreement is therefore also counted without it. A value “on a cluster” is a hybrid's on the slab, corrected to the named method on a cluster that is cut from it, and so isn't independent of that hybrid's."], "members": [{"member": "HBr", "note": "Its own record lists a doubt. In its adsorbed state a proton is shared or has passed to a base.", "r²SCAN+rVV10": -0.78, "CCSD(T) on a cluster": -0.81, "HSE06-D3(BJ)": -0.88, "rev-vdW-DF2": -0.8, "RPBE": -0.75, "ωB97M-V on a cluster": -0.82}, {"member": "HCl", "note": "Its own record lists a doubt. In its adsorbed complex a proton is shared or has passed to a base.", "r²SCAN+rVV10": -0.7, "CCSD(T) on a cluster": -0.68, "HSE06-D3(BJ)": -0.74, "rev-vdW-DF2": -0.7, "RPBE": -0.69, "ωB97M-V on a cluster": -0.71}, {"member": "HF", "r²SCAN+rVV10": -0.84, "CCSD(T) on a cluster": -0.78, "HSE06-D3(BJ)": -0.74, "rev-vdW-DF2": -0.79, "RPBE": -0.91, "ωB97M-V on a cluster": -0.81}, {"member": "H₂O", "r²SCAN+rVV10": -0.44, "HSE06-D3(BJ)": -0.37, "rev-vdW-DF2": -0.41, "RPBE": -0.45, "ωB97M-V on a cluster": -0.41}], "agreement": {"margin": 0.03, "all methods but CCSD(T) on a cluster and RPBE and ωB97M-V on a cluster": {"on_each_member's_sign": {"agree": 4, "disagree": 0}, "on_each_pair's_order": {"agree": 4, "disagree": 1, "too_close_to_tell": 1}}, "all methods": {"on_each_member's_sign": {"agree": 4, "disagree": 0}, "on_each_pair's_order": {"agree": 4, "disagree": 1, "too_close_to_tell": 1}}, "HSE06-D3(BJ) against r²SCAN+rVV10": {"on_each_member's_sign": {"agree": 4, "disagree": 0}, "on_each_pair's_order": {"agree": 4, "disagree": 1, "too_close_to_tell": 1}, "mean_difference": 0.0075, "mean_absolute_difference_as_percent_of_the_mean_size": 11.2, "mean_absolute_difference_in_changes_between_members_as_percent_of_their_mean_size": 55.5}, "rev-vdW-DF2 against r²SCAN+rVV10": {"on_each_member's_sign": {"agree": 4, "disagree": 0}, "on_each_pair's_order": {"agree": 5, "disagree": 0, "too_close_to_tell": 1}, "mean_difference": 0.015, "mean_absolute_difference_as_percent_of_the_mean_size": 3.6, "mean_absolute_difference_in_changes_between_members_as_percent_of_their_mean_size": 18.7}, "RPBE against r²SCAN+rVV10": {"on_each_member's_sign": {"agree": 4, "disagree": 0}, "on_each_pair's_order": {"agree": 6, "disagree": 0}, "mean_difference": -0.01, "mean_absolute_difference_as_percent_of_the_mean_size": 4.3, "mean_absolute_difference_in_changes_between_members_as_percent_of_their_mean_size": 25.0}, "ωB97M-V on a cluster against r²SCAN+rVV10": {"on_each_member's_sign": {"agree": 4, "disagree": 0}, "on_each_pair's_order": {"agree": 5, "disagree": 0, "too_close_to_tell": 1}, "mean_difference": 0.0025, "mean_absolute_difference_as_percent_of_the_mean_size": 4.0, "mean_absolute_difference_in_changes_between_members_as_percent_of_their_mean_size": 19.5}, "CCSD(T) on a cluster against r²SCAN+rVV10": {"on_each_member's_sign": {"agree": 3, "disagree": 0}, "on_each_pair's_order": {"agree": 2, "disagree": 0, "too_close_to_tell": 1}, "mean_difference": 0.0167, "mean_absolute_difference_as_percent_of_the_mean_size": 4.7, "mean_absolute_difference_in_changes_between_members_as_percent_of_their_mean_size": 64.3}}}]}